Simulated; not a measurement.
{"material": "amorphous SiO₂/largely crystalline HfO₂ with an oxide layer of 75% Dy and 25% Al", "family": "dipole layers between amorphous silica and largely crystalline hafnia", "design": {"dopant": "Dy", "codopant": "Al", "share": 25}, "added_cations_1e14_per_cm2": {"Al": 1.81, "Dy": 5.44}, "method": "Learned potentials made this structure. NEP89 quenched the two films, and PET-MAD relaxed them, and then, with every mass set to 25 u, melted the middle of the stack at 5000 K, held it at 3200 K for 4.5 ps, cooled it to 1400 K in 9 ps and then to 100 K, and relaxed it. r²SCAN in our DFT code at 500 eV (PAW, Γ point, dipole correction) then relaxed it for up to 12 steps, towards 0.12 eV/Å. Atoms tagged 0 stayed where the potentials put them, and those tagged 2 moved as one body. The undoped stacks' and crystalline oxides' values were calculated beforehand in our DFT code, with the same PAW files. A threshold shift is the vacuum step of a blank, which is the same stack with a layer of HfO₂, less this stack's. The learned potential is poor for open 4f shells, so it melted Y in place of Dy, and only the DFT relaxation tells the two apart. There Dy is trivalent, with its 4f electrons held in the core, so their levels are left out of the gap.", "check_against_measurements": "This method missed its check: for six elements, differences between mean shifts were 0.32 V off, where 0.25 was allowed and predicting no change gives 0.44. That supports a large change's direction, and not its size. The other quantities are unchecked. Measured with Al alone, in other stacks: +40 mV for each 10¹⁴/cm² (Suarez-Segovia et al., IEEE Electron Device Letters), and +0.12 V for 0.56 nm of its oxide (Zheng et al., IEEE Transactions on Electron Devices, 2022). Measured with Dy alone, in other stacks: about −0.25 V from a 1 nm cap, of which an unknown share reached the interface (Van Elshocht et al., Journal of Vacuum Science and Technology B 27, 209, 2009).", "limits": "There is no silicon channel, gate metal or fixed charge, and the layer was put at the interface by hand. The potentials have no explicit long-range electrostatics. PET-MAD's energies favour large dipoles more than r²SCAN's do, so it probably exaggerates differences between layers. The slab's free faces can set its gap. The melt's height is fixed by an assumed volume for each oxide, which the added thickness mostly repeats.", "note": "This is one small glass. Its step scatters from glass to glass by 0.6 to 1.2 V, depending on the layer, so only the mean of many is a prediction. A state's shares are as our DFT code divides it among the atoms, and another division would give other shares.", "caution": "Some of these results are doubtful; see the notes after them.", "zero_of_the_shifts": "The blank only adds HfO₂ to HfO₂, which should shift nothing, yet its vacuum step lies 0.26 ± 0.05 V from that of the stack with no layer, for an unknown cause. So the zero of these shifts is unsure by about that much, and those from the blank were mostly more negative than the measured ones.", "threshold_shift_of_all_cells_V": {"mean": -0.287, "standard_error": 0.082, "cells": 128, "mean_from_the_stack_with_no_layer": -0.023}, "r2SCAN": {"vacuum_step_hafnia_less_silica_eV": -1.503, "slab_gap_eV": 4.02, "highest_filled_state_shares": {"O": 0.92, "Si": 0.0, "Hf": 0.01, "Dy": 0.06, "Al": 0.0}, "lowest_empty_state_shares": {"O": 0.4, "Si": 0.0, "Hf": 0.59, "Dy": 0.01, "Al": 0.0}, "threshold_shift_V": 0.227, "largest_force_left_eV_per_angstrom": 0.316, "dopants": {"Al": {"effective_coordination_number": 4.2, "oxygen_bond_angstrom": 1.79, "share_of_its_oxygens_on_Si": 0.25, "share_of_its_oxygens_on_Hf": 0.75}, "Dy": {"effective_coordination_number": 5.01, "oxygen_bond_angstrom": 2.224, "share_of_its_oxygens_on_Si": 0.32, "share_of_its_oxygens_on_Hf": 0.68}}, "Si_O_Si_bridges": 44, "oxygens_on_one_Si": 8, "O_O_bonds": 0}, "structure_from_the_learned_potentials": {"cell_angstrom": [10.5, 10.5, 29.0], "elements": "O O O O O O Si O Si Si Si O O O O O Si Si Si O O O O O O Si Si Si O O O Si O O O O Si O O O O Si O O O O Si Si O O Si Si O O Si O O O O O Si Si Si Si O O O Si O O O Si O O Hf O O Hf Hf Hf O O O Hf O O O O Hf O O O Hf O O Hf O O O O Hf O Hf O O Hf O O O O O O Hf Hf Hf O Hf Hf O O O Hf Hf O Hf O O O Hf O Hf O O O O O O O O Hf Hf O O Hf Dy O O O O O Dy Dy Dy Al O O Al O Dy O O Dy O O", "tags": "01000110010010111010110110011101111010000110111101110000110000011010101022221112112112212212212122211122122221112211111112221112121121212122221111111111111111111111", "positions_angstrom": [[2.609, 7.785, 8.257], [9.025, 5.918, 11.726], [5.663, 5.964, 8.474], [4.306, 8.141, 6.309], [8.296, 1.01, 6.146], [6.579, 6.921, 12.118], [9.228, 4.318, 11.662], [8.242, 5.737, 7.469], [5.286, 4.387, 8.408], [0.477, 4.963, 13.918], [10.488, 8.053, 6.423], [6.395, 3.799, 7.399], [3.478, 2.854, 11.712], [2.153, 3.563, 5.689], [4.881, 4.063, 9.963], [1.146, 9.68, 9.576], [3.453, 4.179, 10.774], [8.825, 5.439, 5.983], [1.281, 8.117, 9.142], [3.838, 4.085, 7.746], [4.925, 1.213, 10.191], [3.384, 5.637, 11.595], [0.274, 1.742, 5.979], [7.81, 3.62, 12.079], [4.7, 9.082, 14.072], [6.728, 1.001, 6.476], [0.624, 3.317, 6.223], [3.37, 9.557, 13.276], [7.764, 6.895, 9.713], [8.65, 8.509, 11.511], [6.477, 1.127, 8.104], [5.816, 0.221, 9.279], [1.185, 3.97, 14.998], [6.968, 10.103, 10.249], [5.788, 4.445, 13.873], [6.797, 8.0, 7.493], [0.739, 3.41, 9.393], [1.538, 8.068, 5.905], [9.853, 0.628, 8.173], [2.889, 5.972, 6.234], [6.051, 10.086, 6.052], [2.2, 6.782, 11.889], [0.986, 1.834, 9.714], [4.785, 4.361, 5.329], [2.154, 10.187, 14.106], [2.057, 4.195, 9.94], [4.517, 1.578, 11.724], [0.132, 0.458, 9.571], [9.567, 6.902, 5.685], [9.896, 3.88, 10.228], [8.217, 10.072, 11.355], [7.942, 7.075, 11.305], [9.976, 4.324, 5.653], [4.895, 9.647, 8.374], [7.15, 6.618, 8.286], [6.222, 2.207, 5.492], [3.009, 8.065, 12.529], [1.399, 7.228, 10.536], [7.487, 4.775, 5.22], [0.604, 3.731, 7.778], [3.409, 4.463, 6.212], [5.507, 8.925, 7.055], [6.265, 3.812, 5.778], [6.737, 3.239, 13.262], [3.819, 0.214, 12.229], [0.049, 7.833, 8.075], [3.998, 7.307, 15.967], [2.859, 7.511, 6.674], [1.321, 6.097, 13.096], [9.984, 9.557, 6.074], [9.52, 0.334, 10.713], [9.77, 0.587, 6.566], [8.876, 3.58, 21.766], [1.883, 8.831, 21.773], [7.126, 10.245, 22.251], [3.626, 1.185, 23.78], [0.167, 2.208, 19.396], [5.321, 8.94, 16.062], [1.901, 3.506, 19.701], [5.378, 2.332, 23.354], [9.456, 8.929, 14.884], [5.407, 4.909, 18.102], [3.632, 8.876, 23.731], [10.463, 0.613, 18.13], [2.655, 1.958, 16.539], [1.879, 6.109, 21.963], [7.129, 6.436, 23.775], [7.264, 2.093, 19.643], [7.128, 4.995, 22.25], [1.879, 3.581, 21.769], [7.262, 4.7, 20.044], [5.381, 3.578, 21.767], [3.627, 10.244, 22.255], [7.363, 5.066, 16.405], [8.878, 8.829, 21.769], [3.833, 6.354, 17.621], [0.13, 6.436, 23.778], [5.377, 0.858, 21.966], [7.128, 1.186, 23.776], [9.787, 5.56, 14.866], [0.176, 6.014, 18.53], [0.162, 7.472, 19.908], [8.877, 2.333, 23.351], [3.629, 3.627, 23.725], [3.652, 9.989, 20.057], [1.88, 7.58, 23.355], [1.878, 0.859, 21.965], [0.128, 1.187, 23.778], [3.63, 6.434, 23.776], [5.384, 9.912, 18.146], [5.758, 7.43, 17.822], [3.47, 4.708, 20.108], [0.128, 10.246, 22.254], [3.628, 4.995, 22.25], [7.202, 5.906, 18.378], [9.092, 4.592, 18.15], [7.127, 0.657, 18.128], [1.954, 8.633, 19.597], [7.22, 7.392, 19.87], [1.428, 4.328, 17.848], [8.741, 1.94, 17.477], [5.379, 7.581, 23.351], [1.878, 2.332, 23.353], [0.127, 8.877, 23.729], [5.476, 8.551, 19.663], [8.86, 9.904, 18.101], [0.064, 9.979, 20.072], [8.878, 0.856, 21.963], [3.72, 0.641, 18.111], [5.376, 8.83, 21.767], [8.904, 8.6, 19.672], [7.15, 9.961, 20.031], [5.379, 6.107, 21.961], [8.991, 7.126, 17.899], [7.126, 8.878, 23.726], [3.315, 2.17, 19.364], [7.128, 3.629, 23.728], [5.463, 1.979, 17.659], [0.125, 3.628, 23.725], [0.128, 4.996, 22.251], [8.879, 7.581, 23.354], [8.879, 6.108, 21.964], [0.176, 4.76, 20.157], [8.874, 3.245, 19.652], [5.196, 6.769, 13.647], [10.3, 3.943, 12.839], [6.909, 10.356, 16.163], [1.815, 10.167, 18.212], [3.606, 10.154, 16.327], [3.639, 4.662, 16.303], [9.028, 3.725, 16.052], [5.61, 3.746, 16.1], [8.623, 0.264, 14.796], [2.067, 0.419, 15.685], [3.732, 7.512, 19.469], [6.552, 7.614, 15.093], [2.221, 3.664, 16.367], [7.94, 0.222, 12.775], [5.296, 3.318, 19.593], [0.341, 0.714, 16.131], [5.745, 2.074, 12.676], [8.594, 7.274, 15.572], [1.817, 7.057, 17.987], [7.528, 2.73, 14.654]]}, "structure_after_r2SCAN": {"cell_angstrom": [10.5, 10.5, 29.0], "elements": "O O O O O O Si O Si Si Si O O O O O Si Si Si O O O O O O Si Si Si O O O Si O O O O Si O O O O Si O O O O Si Si O O Si Si O O Si O O O O O Si Si Si Si O O O Si O O O Si O O Hf O O Hf Hf Hf O O O Hf O O O O Hf O O O Hf O O Hf O O O O Hf O Hf O O Hf O O O O O O Hf Hf Hf O Hf Hf O O O Hf Hf O Hf O O O Hf O Hf O O O O O O O O Hf Hf O O Hf Dy O O O O O Dy Dy Dy Al O O Al O Dy O O Dy O O", "tags": "01000110010010111010110110011101111010000110111101110000110000011010101022221112112112212212212122211122122221112211111112221112121121212122221111111111111111111111", "positions_angstrom": [[2.609, 7.785, 8.257], [8.752, 5.908, 11.899], [5.663, 5.964, 8.474], [4.306, 8.141, 6.309], [8.296, 1.01, 6.146], [6.258, 6.866, 11.625], [9.11, 4.338, 11.632], [8.242, 5.737, 7.469], [5.286, 4.387, 8.408], [0.644, 4.825, 13.783], [10.488, 8.053, 6.423], [6.395, 3.799, 7.399], [3.407, 2.801, 11.653], [2.153, 3.563, 5.689], [4.905, 4.017, 9.953], [1.197, 9.7, 9.533], [3.458, 4.117, 10.717], [8.825, 5.439, 5.983], [1.277, 8.136, 9.102], [3.838, 4.085, 7.746], [4.785, 1.198, 10.047], [3.381, 5.571, 11.522], [0.274, 1.742, 5.979], [7.755, 3.459, 11.741], [4.773, 8.969, 13.639], [6.728, 1.001, 6.476], [0.624, 3.317, 6.223], [3.338, 9.413, 13.044], [7.96, 6.892, 9.623], [8.44, 8.471, 11.609], [6.477, 1.127, 8.104], [5.781, 0.226, 9.247], [1.567, 3.672, 14.348], [6.904, 10.116, 10.241], [5.759, 4.307, 13.452], [6.797, 8.0, 7.493], [0.72, 3.436, 9.392], [1.538, 8.068, 5.905], [9.853, 0.628, 8.173], [2.889, 5.972, 6.234], [6.051, 10.086, 6.052], [2.159, 6.692, 11.712], [0.882, 1.863, 9.774], [4.785, 4.361, 5.329], [2.097, 9.856, 13.928], [2.077, 4.178, 9.877], [4.383, 1.488, 11.582], [0.129, 0.436, 9.562], [9.567, 6.902, 5.685], [9.955, 4.044, 10.272], [8.159, 10.047, 11.314], [7.771, 7.064, 11.214], [9.976, 4.324, 5.653], [4.895, 9.647, 8.374], [7.15, 6.618, 8.286], [6.222, 2.207, 5.492], [2.985, 7.946, 12.301], [1.314, 7.159, 10.419], [7.487, 4.775, 5.22], [0.604, 3.731, 7.778], [3.409, 4.463, 6.212], [5.507, 8.925, 7.055], [6.265, 3.812, 5.778], [6.696, 3.06, 12.924], [3.626, 0.155, 12.045], [0.049, 7.833, 8.075], [4.102, 7.121, 15.427], [2.859, 7.511, 6.674], [1.22, 5.992, 12.839], [9.984, 9.557, 6.074], [9.515, 0.152, 10.654], [9.77, 0.587, 6.566], [8.998, 3.426, 21.161], [2.005, 8.677, 21.168], [7.248, 10.091, 21.646], [3.748, 1.031, 23.175], [0.277, 2.074, 18.961], [5.506, 8.809, 15.555], [2.001, 3.384, 19.111], [5.5, 2.178, 22.749], [9.666, 8.722, 14.531], [5.569, 4.77, 17.543], [3.754, 8.722, 23.126], [10.575, 0.516, 17.69], [2.755, 1.728, 16.147], [2.002, 5.955, 21.358], [7.251, 6.282, 23.17], [7.338, 1.946, 19.172], [7.25, 4.841, 21.645], [2.001, 3.428, 21.164], [7.375, 4.557, 19.468], [5.503, 3.424, 21.162], [3.75, 10.09, 21.65], [7.489, 4.934, 15.808], [9.0, 8.675, 21.164], [3.964, 6.179, 17.089], [0.252, 6.282, 23.172], [5.499, 0.704, 21.36], [7.251, 1.032, 23.171], [10.328, 5.416, 15.077], [0.271, 5.836, 17.784], [0.271, 7.313, 19.205], [8.999, 2.179, 22.746], [3.752, 3.473, 23.12], [3.686, 9.839, 19.446], [2.002, 7.426, 22.75], [2.001, 0.705, 21.36], [0.25, 1.033, 23.173], [3.752, 6.28, 23.171], [5.54, 9.768, 17.672], [5.875, 7.282, 17.263], [3.574, 4.594, 19.477], [0.25, 10.092, 21.649], [3.751, 4.841, 21.644], [7.345, 5.763, 17.791], [9.147, 4.451, 17.588], [7.236, 0.504, 17.681], [2.055, 8.44, 18.958], [7.36, 7.232, 19.301], [1.443, 4.08, 17.234], [8.845, 1.846, 17.084], [5.501, 7.427, 22.746], [2.001, 2.178, 22.748], [0.25, 8.723, 23.124], [5.611, 8.357, 19.096], [8.996, 9.793, 17.56], [0.251, 9.811, 19.476], [9.0, 0.702, 21.358], [3.892, 0.509, 17.616], [5.499, 8.676, 21.161], [9.032, 8.414, 19.059], [7.294, 9.791, 19.479], [5.501, 5.953, 21.356], [9.057, 7.003, 17.263], [7.248, 8.724, 23.121], [3.42, 2.036, 18.851], [7.25, 3.475, 23.122], [5.577, 1.818, 17.166], [0.248, 3.474, 23.119], [0.25, 4.842, 21.646], [9.001, 7.427, 22.749], [9.001, 5.954, 21.358], [0.302, 4.674, 19.522], [8.954, 3.101, 19.08], [5.059, 6.574, 13.289], [9.991, 3.97, 12.975], [7.052, 10.198, 15.724], [1.875, 9.956, 17.448], [3.821, 10.004, 15.862], [3.736, 4.457, 15.88], [9.099, 3.506, 15.546], [5.722, 3.585, 15.621], [8.88, 0.074, 14.571], [2.097, 0.117, 15.482], [3.85, 7.363, 18.913], [6.642, 7.444, 14.541], [2.36, 3.408, 15.857], [7.967, 0.308, 12.675], [5.393, 3.189, 19.023], [0.375, 0.72, 15.689], [5.688, 1.873, 12.461], [8.687, 7.019, 14.902], [1.97, 6.863, 17.393], [7.48, 2.608, 14.317]]}, "notes_on_the_results": {"known_limit": "Where our DFT code holds a lanthanide's 4f shell in the core, it uses pslibrary's PAW files with an added f projector. That projector was set by agreement with VASP, so a repeat in VASP isn't wholly independent. "}, "run_times": ["melt and quench of 2 cells with the learned potential PET-MAD, 64 runs (164 atoms): 2,226 to 5,604 s each on 4 vCPUs (AMD EPYC, Intel Xeon).", "r²SCAN relaxation in our DFT code, 128 runs (164 atoms): 126 to 999 s each on 16 vCPUs (AMD EPYC, Intel Xeon).", "HSE06 single point in our DFT code, 4 runs (164 atoms): 630 to 1,630 s each on 16 vCPUs (AMD EPYC, Intel Xeon)."]}